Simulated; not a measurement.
{"formula": "EuTi(BO3)2", "space_group": "R-3", "property": "Bader charges", "method": {"name": "r²SCAN, with Bader's analysis of the density", "program": "our DFT code", "known_error": "In our tests on over 100 crystals, our DFT code's and VASP's mean charges of an element differed by 0.01 e in the median, and by about 0.3 e at most, in perchlorates, where our DFT code's match a calculation with all the electrons."}, "notes": ["A Bader charge is not an oxidation state: in a salt it's usually smaller, and in an alloy it also counts how the atoms share the space.", "Our own script averages the atoms' charges, and gives any maximum of the density on a bond between two like atoms of a non-metal or metalloid to those atoms.", "The remaining notes are on the crystal's structure and ground state.", "r²SCAN can make the volume of a compound of divalent Eu 5% too small.", "r²SCAN puts europium's filled 4f states too high, so the real gap may be much wider than r²SCAN's.", "r²SCAN can choose the wrong magnetic order, or give one to a crystal that really has none."], "values": {"mean_charges_e": {"Eu": 1.83, "Ti": 2.36, "B": 2.42, "O": -1.5}, "mean_basin_volumes_Å3": {"Eu": 17.4, "Ti": 7.0, "B": 1.6, "O": 13.9}}, "structure": {"cell": {"a": 4.891, "c": 16.067}, "sites": [["Eu", "3a", 0, 0, 0], ["Ti", "3b", 0, 0, 0.5], ["B", "6c", 0, 0, 0.2367], ["O", "18f", 0.0279, 0.4196, 0.9059]], "relaxed_in": "r²SCAN", "starting_structure": "a calculated one from the Open Quantum Materials Database"}, "ground_state": {"method": "r²SCAN", "program": "our DFT code", "energy_above_hull_meV_per_atom": 6, "magnetic_order": "ferromagnetic"}, "run_times": {"this_property": ["Our DFT code, r²SCAN single point with Bader charges (10 atoms, 1,024 k-points, spin-polarised): 25 s on 16 vCPUs (AMD EPYC)."]}}